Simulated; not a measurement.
{"formula": "K10SrSi12", "space_group": "I-43m", "property": "electric field gradients and quadrupole couplings", "method": {"name": "r²SCAN", "program": "dft", "known_error": "In our tests on 74 crystals, 83 quadrupole couplings of various elements lay typically 10% from the measured ones, and within 25% four times in five, though small ones can be far off."}, "notes": ["The gradients are for atoms at rest. Vzz is the tensor's principal value of largest size. A coupling is the size of eQVzz/h, for the isotope's tabulated quadrupole moment Q (Stone, IAEA, INDC(NDS)-0833, 2021). A site's number counts its element's sites in the structure's order.", "The remaining notes are on the crystal's structure and ground state.", "The gap in r²SCAN is typically 20 to 30% too narrow, by our tests."], "caution": "The crystal's structure or ground state is in some doubt; see the notes after the results.", "values": {"sites": {"K1": {"Vzz_1e21_V_per_m2": -2.44, "asymmetry": 0.0, "Vzz_axis": "along ⟨111⟩", "isotope": "39K", "quadrupole_coupling_size_MHz": 3.56, "highest_NQR_line_MHz": 1.78}, "K2": {"Vzz_1e21_V_per_m2": 0.35, "asymmetry": 0.0, "Vzz_axis": "along ⟨100⟩", "isotope": "39K", "quadrupole_coupling_size_MHz": 0.509, "highest_NQR_line_MHz": 0.255}, "Sr": {"Vzz_1e21_V_per_m2": 0.0}, "Si": {"Vzz_1e21_V_per_m2": -3.43, "asymmetry": 0.54}}}, "structure": {"cell": {"a": 11.082}, "sites": [["K", "8c", 0.2061, 0.2061, 0.2061], ["K", "12d", 0.25, 0.5, 0], ["Sr", "2a", 0, 0, 0], ["Si", "24g", 0.0799, 0.0799, 0.7555]], "relaxed_in": "r²SCAN", "starting_structure": "a guess, made by putting other elements into a known structure and scaling its cell"}, "ground_state": {"method": "r²SCAN", "program": "dft", "energy_above_hull_meV_per_atom": 104, "magnetic_order": "none"}, "notes_on_the_results": {"notes": ["The remaining notes are on the crystal's structure and ground state.", "The crystal's relaxation moved far from the starting structure."]}, "run_times": {"this_property": ["r²SCAN single point with electric field gradients (23 atoms, 4×4×4 k-mesh): 16 s on 4 vCPUs (Intel Xeon)."]}}